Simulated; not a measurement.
{"formula": "C10H22Cl4N2Pt", "space_group": "P2_1/c", "property": "effective masses", "method": {"name": "r²SCAN+rVV10 without spin–orbit coupling or phonons, as the bare bands' conductivity masses, averaged over each edge's carriers at 300 K", "program": "The DFT code and BoltzTraP2 26.3.1"}, "notes": ["A carrier's mass is the harmonic mean over directions.", "The distance to the next band is the least at one k-point, among the states within 0.1 eV of the edge.", "A density-of-states mass gives the effective density of states at 300 K, and can lie under the conductivity mass where a band isn't parabolic.", "Spin–orbit coupling on its heavy atoms can change the masses markedly.", "Values are capped at 50 mₑ. A heavier mass is only rough, and the interpolation's noise can make it far too light.", "Coordinates of k are in the reciprocal axes of the conventional cell.", "The remaining notes are on the crystal's structure and ground state.", "In a crystal of molecules, the gap in r²SCAN+rVV10 was typically 35 to 45% narrower than by G₀W₀ in our tests.", "With spin–orbit coupling a gap in r²SCAN+rVV10 is usually too narrow, so it needn't be nearer the real one than the gap without."], "values": {"electron_mass_mₑ": 3.8, "electron_masses_by_direction_mₑ": {"along c": 2.2, "along b": 3.1, "normal to the bc plane": "over 50"}, "electron_density_of_states_mass_mₑ": 6.3, "effective_density_of_conduction_states_at_300_K_per_cm3": 4e+20, "conduction_bottom_at": "near k = (0.27, 0, 0)", "distance_to_the_next_conduction_band_eV": 0.02, "hole_mass_mₑ": "over 50", "hole_masses_by_direction_mₑ": {"at 3° from a": 43, "at 3° from the normal to the ab plane": "over 50", "along b": "over 50"}, "hole_density_of_states_mass_mₑ": 18, "effective_density_of_valence_states_at_300_K_per_cm3": 1.8e+21, "valence_top_at": "zone-boundary point k = (0.5, 0, 0)", "distance_to_the_next_valence_band_eV": 0.0}, "structure": {"cell": {"a": 5.979, "b": 10.567, "c": 12.444, "beta": 113.72}, "sites": [["N", "4e", 0.4223, 0.0248, 0.7734], ["H", "4e", 0.0845, 0.0279, 0.6325], ["H", "4e", 0.187, 0.1775, 0.6951], ["H", "4e", 0.2187, 0.0369, 0.3077], ["H", "4e", 0.2194, 0.1608, 0.5042], ["H", "4e", 0.2764, 0.5722, -0.004], ["H", "4e", 0.3336, 0.6593, 0.2104], ["H", "4e", 0.3473, 0.0096, 0.834], ["H", "4e", 0.3589, 0.1803, 0.3722], ["H", "4e", 0.3694, 0.1392, 0.1756], ["H", "4e", 0.4232, 0.5794, 0.6865], ["H", "4e", 0.4875, 0.6746, 0.8837], ["Pt", "2a", 0, 0, 0], ["C", "4e", 0.2439, 0.0899, 0.6673], ["C", "4e", 0.3549, 0.111, 0.579], ["C", "4e", 0.395, 0.0853, 0.3484], ["C", "4e", 0.4376, 0.5125, 0.0422], ["C", "4e", 0.4975, 0.6002, 0.2423], ["Cl", "4e", 0.0151, 0.6463, 0.6405], ["Cl", "4e", 0.2228, 0.6372, 0.4368]], "relaxed_in": "r²SCAN+rVV10", "starting_structure": "a measured one from the Crystallography Open Database"}, "ground_state": {"method": "r²SCAN+rVV10", "program": "dft", "energy_above_hull_meV_per_atom": 72, "magnetic_order": "none"}, "notes_on_the_results": {"notes": ["The conduction band comes within 0.02 eV of its bottom at the zone-boundary point k = (0.5, 0, 0) too.", "Electrons, whose edge lies at a point near k = (0.27, 0, 0): 2.17 mₑ along c, 3.11 along b and 250 normal to the bc plane, with a harmonic mean of 3.81. Their band comes within 0.02 eV of that edge at the zone-boundary point k = (0.5, 0, 0), where the gap counts as direct. Their density-of-states mass, with all bands and valleys, is 6.29 mₑ. At the edge's own wavevector, the next band lies 0.26 eV higher. Among the states within 0.1 eV of the edge, that vertical distance falls to about 0.02 eV.", "Holes, whose edge lies at the zone-boundary point k = (0.5, 0, 0): 42.6 mₑ at 3° from a, 160 at 3° from the normal to the ab plane and 190 along b, with a harmonic mean of 85. Their density-of-states mass, with all bands and valleys, is 17.5 mₑ. At the edge's own wavevector, the next band lies 0.03 eV lower. Among the states within 0.1 eV of the edge, that vertical distance falls to zero."], "on_the_method": {"known_error": "We have no test on crystals of molecules or on bands as narrow as its electrons' and holes', whose masses depend strongly on the functional, and whose real carriers often hop as small polarons."}}, "run_times": {"this_property": ["r²SCAN+rVV10 single point with band energies, 6 runs (78 atoms, 16 k-points): from 8 s (bands at 1 k-point) to 61 s (bands at 320 k-points) on 16 vCPUs (AMD EPYC), summing to 3.5 min.", "BoltzTraP2, band interpolation and Boltzmann transport (78 atoms, 8 bands, 431 irreducible k-points): 4 s on 4 vCPUs (AMD EPYC).", "Together these used 57 vCPU-minutes."]}}